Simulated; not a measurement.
{"formula": "NaHoS2", "space_group": "R-3m", "property": "large polarons", "method": {"name": "r²SCAN, by Fröhlich's model and Feynman's solution of it, from the band masses, the Born charges and the vibrations at Γ", "program": "our DFT code", "known_error": "In our tests on six simple semiconductors and halides, the electrons' coupling lay within 20% of the value that follows from measurements in five (listed by Devreese, arXiv:cond-mat/0004497) and was half of it in CuCl (whose measured phonon we took from memory), and holes, edges of d or f bands and compounds of Pb, Bi or Po weren't tested; none of those tests used our PAW files with 4f in the core."}, "notes": ["With 4f held in the core, the band edges are those of the other electrons, and the real crystal may have a 4f level between them.", "Masses are in electron masses, at the polar phonons' energy from each band edge, and α is the Fröhlich coupling. The model leaves out short-range forces, which can trap a carrier whatever its α.", "Here k is in the reciprocal vectors of the cell that is given.", "The remaining notes are on the crystal's structure and ground state.", "Ho is calculated as trivalent, with its 4f electrons held in the core, so their moment and levels are left out. Its PAW file is pslibrary's, regenerated with an added f projector that was set by agreement with VASP.", "The gap in r²SCAN is usually too narrow, but the 4f levels that are left out, above all Pr's and Tb's, can really lie inside a wide gap, and make the real one narrower still."], "caution": "The crystal's structure or ground state is in some doubt; see the notes after the results.", "structure": {"cell": {"a": 3.949, "c": 19.832}, "sites": [["Na", "3a", 0, 0, 0], ["Ho", "3b", 0, 0, 0.5], ["S", "6c", 0, 0, 0.2424]], "relaxed_in": "r²SCAN", "starting_structure": "a measured one from the Crystallography Open Database"}, "values": {"electron_frohlich_coupling": 1.88, "electron_polaron_binding_meV": 73, "electron_polaron_mass_m_e": 0.8, "hole_frohlich_coupling": 2.25, "hole_polaron_binding_meV": 87, "hole_polaron_mass_m_e": 1.5, "mean_longitudinal_polar_phonon_meV": 38}, "ground_state": {"method": "r²SCAN", "program": "our DFT code", "energy_above_hull_meV_per_atom": 0, "magnetic_order_without_4f_moments": "none"}, "notes_on_the_results": {"notes": ["ε∞ is 4.78 and ε₀ is 12.5, and 1/ε∞ − 1/ε₀, as a mean over directions, is 0.128. The longitudinal polar modes that screen most lie at about 39 meV.", "Electrons, at the zone-boundary point k = (0, 0.5, 1): the conductivity mass is 0.53, and α uses ⟨√m⟩² = 0.59. Summed over the polar modes, α is 1.88, and with a mean phonon of 38 meV the length √(ħ/2mω) is 13.0 Å. The polaron is bound by 72.8 meV, and its mass is 0.80. With the band's anisotropy, the coupling is taken to add to the polaron's mass as α = 2.15 would in a round band. By direction and band, the masses run from about 0.32 to 1.8 or more, so one mass stands for them only roughly.", "Holes, at Γ: the conductivity mass is 0.86, and α uses ⟨√m⟩² = 0.84, over 2 bands. Summed over the polar modes, α is 2.25, and with a mean phonon of 38 meV the length √(ħ/2mω) is 11.0 Å. The polaron is bound by 87.4 meV, and its mass is 1.5. With the band's anisotropy, the coupling is taken to add to the polaron's mass as α = 2.65 would in a round band. The bands' mixing, which is left out, would make the polaron heavier. By direction and band, the masses run from about 0.24 to 3.4 or more, so one mass stands for them only roughly.", "The remaining notes are on the crystal's structure and ground state.", "Learned potentials relaxed some other structures of this formula and put them higher, and DFT didn't calculate them, so one may still be lower."]}, "run_times": {"this_property": ["Our DFT code, r²SCAN DFPT Γ-point phonons, permittivity and Born charges with their ground state (4 atoms, 108 k-points, 256-point k-mesh for the field's response in a reduced basis, 400-point k-mesh for the sum of the electric susceptibility): 1.7 min on 4 vCPUs (AMD EPYC).", "Our DFT code, r²SCAN single point with band energies, 2 runs (4 atoms, 108 k-points): 5 s (bands at 98 k-points) and 5 s (bands at 56 k-points) on 4 vCPUs (AMD EPYC).", "Together these used 7.4 vCPU-minutes."]}}